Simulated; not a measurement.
{"formula": "TiSnO4", "space_group": "Cm", "property": "orbital make-up of the electronic states", "method": {"name": "r²SCAN, with Löwdin's projections of the states", "program": "our DFT code", "known_error": "In our tests on 61 crystals, our DFT code and VASP agreed within 0.05 eV on a centre and 1 point on a share nine times in ten, but another choice of orbitals often changes a share by 10 to 60% of itself, and typically moves a centre by 0.1 eV, or by 0.3 for an early metal's d and 0.7 for a metal's p."}, "notes": ["Our DFT code projects the states on free atoms' orbitals, made orthogonal by Löwdin's method, and our own script averages over energy, so counts and shares are approximate.", "A shell's centre is the mean energy of the middle 80% of its filled states, over all its element's atoms, and its marks are the means around their 10% and 90% points. Its count includes its share of the bonds, so a formally empty shell has one too.", "What a shell has below the lowest energy that is counted, as in the 2s bands of N, O and F, is left out, so its count can be short.", "Energies are from the valence-band top, and states are counted down to −12 eV, or −17 for Sn 5s. A shell may have gaps between its marks, so its centre is a mean and needn't be a level. Weight in a distant band can pull a mark far out, and the centre too.", "The shares of the highest filled and the lowest empty state are means over any states that are degenerate with them. Those within 0.3 eV can differ, since a flatter band nearby can outweigh that state.", "The rest of the states lies in shells that aren't named, such as most elements' outer s, or in no orbital, as between the atoms. Most metals' empty p shells aren't projected on, so their neighbours' counts and shares take in part of that weight.", "These states are calculated without spin–orbit coupling, which would split Sn 5p.", "The remaining notes are on the crystal's structure and ground state.", "The gap in r²SCAN is typically 20 to 30% too narrow, by our tests."], "values": {"filled_shells": {"Ti 3d": {"electrons_per_atom": 1.9, "centre_eV": -3.42, "lower_mark_eV": -5.3, "upper_mark_eV": -1.6}, "Sn 5s": {"electrons_per_atom": 0.6, "centre_eV": -6.74, "lower_mark_eV": -7.6, "upper_mark_eV": -4.6}, "Sn 5p": {"electrons_per_atom": 0.8, "centre_eV": -4.23, "lower_mark_eV": -5.5, "upper_mark_eV": -2.3}, "O 2p": {"electrons_per_atom": 5.0, "centre_eV": -2.62, "lower_mark_eV": -5.3, "upper_mark_eV": -0.9}}, "shares_within_0.3_eV_of_the_valence_band_top_percent": {"O 2p": 98, "the rest": 1}, "shares_within_0.3_eV_of_the_conduction_band_bottom_percent": {"Ti 3d": 80, "Sn 5s": 9, "O 2p": 8, "the rest": 2}, "shares_of_the_highest_filled_state_percent": {"O 2p": 99}, "shares_of_the_lowest_empty_state_percent": {"Ti 3d": 79, "Sn 5s": 12, "O 2p": 6, "the rest": 3}}, "structure": {"cell": {"a": 9.078, "b": 6.603, "c": 7.346, "beta": 112.33}, "sites": [["Ti", "2a", 0, 0, 0], ["Ti", "2a", 0.02, 0, 0.5073], ["Ti", "2a", 0.3414, 0, 0.8175], ["Sn", "2a", 0.343, 0, 0.317], ["Sn", "2a", 0.6761, 0, 0.1499], ["Sn", "2a", 0.6811, 0, 0.6532], ["O", "2a", 0.1153, 0, 0.7772], ["O", "2a", 0.2446, 0, 0.5303], ["O", "2a", 0.4383, 0, 0.1052], ["O", "2a", 0.5667, 0, 0.8463], ["O", "2a", 0.7909, 0, 0.4534], ["O", "2a", 0.9136, 0, 0.1893], ["O", "4b", 0.0144, 0.297, 0.4802], ["O", "4b", 0.1692, 0.1922, 0.1442], ["O", "4b", 0.351, 0.3019, 0.829]], "relaxed_in": "r²SCAN", "starting_structure": "a calculated one from the Materials Project"}, "ground_state": {"method": "r²SCAN", "program": "our DFT code", "energy_above_hull_meV_per_atom": 34, "magnetic_order": "none"}, "notes_on_the_results": {"notes": ["The remaining notes are on the crystal's structure and ground state.", "Another structure of this formula, one from the Materials Project in space group Cmmm, lies 9 meV per atom below the crystal."]}, "run_times": {"this_property": ["Our DFT code, r²SCAN single point with density of states (18 atoms, 100 k-points, 968-point k-mesh for the density of states): 49 s on 16 vCPUs (AMD EPYC)."]}}